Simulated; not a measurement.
{"formula": "ScMn6Fe6", "space_group": "Immm", "property": "magnetic ground state among collinear orders", "method": {"name": "r²SCAN", "program": "dft", "known_error": "On metals of V to Ni other than oxides and halides in our tests, it told rightly whether a magnet has a net moment or is an antiferromagnet in 82 of 96, made strong magnets' net moments 14% too large on average, and gave moments to 13 of 22 that have no magnetic order. Its competing phases and elements may have used any of our builds. Put on one zero, their energies agreed within 0.13 meV per atom in nine of ten, but about one magnetic run in fifty ended in another state."}, "notes": ["The moments are spins alone, and a site's is that within a sphere whose radius is about 0.4 of its atom's shortest bond.", "A label such as Mn1 counts that element's sites, in the structure's order.", "r²SCAN puts the magnetic metals Cr, Fe and Co too low in energy beside many of their compounds, so one that has been made can seem unstable, most of all where that element is among its competing phases.", "Plain r²SCAN's moments in the antiferromagnetic metals that we tested were about right where the measured ones are large, but 1 to 2 μB too high where those are about 2 μB or less. Plain r²SCAN also gives moments, small or large, to many metals that have no magnetic order.", "r²SCAN's large moments on Mn made several metals' volumes over 5% too large in our tests."], "caution": "Some of these results are doubtful; see the notes after them.", "structure": {"cell": {"a": 4.75, "b": 8.459, "c": 8.668}, "sites": [["Sc", "2a", 0, 0, 0], ["Mn", "4g", 0, 0.3517, 0], ["Mn", "4h", 0, 0.2973, 0.5], ["Mn", "4i", 0, 0, 0.3582], ["Fe", "4j", 0.5, 0, 0.2283], ["Fe", "8k", 0.25, 0.25, 0.25]], "relaxed_in": "r²SCAN", "starting_structure": "a calculated one from the Alexandria database"}, "values": {"magnetic_order": "antiferromagnetic", "kind_of_order_is_decided_in_this_method": false, "net_moment_μB_per_formula_unit": 0.0, "site_moments_μB": {"Mn1": [3.47, -3.47], "Mn2": [3.3, -3.3], "Mn3": [3.51, -3.51], "Fe1": [2.5, -2.5], "Fe2": [2.24, -2.24, 2.04, -2.04]}, "list_of_orders": [{"order": "the ground state's order (spins opposed in all of the Mn3–Mn3 pairs at 2.46 Å, half of the Fe2–Mn2 pairs at 2.51 Å, half of the Fe2–Mn1 pairs at 2.61 Å and all of the Fe2–Mn3 pairs at 2.61 Å)", "energy_meV_per_magnetic_atom": -140}, {"order": "spins opposed in all of the Mn3–Mn3 pairs at 2.46 Å, all of the Fe2–Mn2 pairs at 2.51 Å, none of the Fe2–Mn1 pairs at 2.61 Å and half of the Fe2–Mn3 pairs at 2.61 Å", "energy_meV_per_magnetic_atom": -133}, {"order": "spins opposed in none of the Mn3–Mn3 pairs at 2.46 Å, none of the Fe2–Mn2 pairs at 2.51 Å, all of the Fe2–Mn1 pairs at 2.61 Å and all of the Fe2–Mn3 pairs at 2.61 Å", "energy_meV_per_magnetic_atom": -114}, {"order": "Fe opposed to Mn (spins opposed in none of the Mn3–Mn3 pairs at 2.46 Å, all of the Fe2–Mn2 pairs at 2.51 Å, all of the Fe2–Mn1 pairs at 2.61 Å and all of the Fe2–Mn3 pairs at 2.61 Å)", "energy_meV_per_magnetic_atom": -26}, {"order": "parallel spins on Mn1, Mn2, Mn3, Fe1 and Fe2 with Sc opposed", "energy_meV_per_magnetic_atom": 0}]}, "ground_state": {"method": "r²SCAN", "program": "dft", "energy_above_hull_meV_per_atom": 85}, "notes_on_the_results": {"notes": ["By their coarse meshes of k-points, the list's energies can be several meV off.", "The magnetic order is undecided, since the lowest states are too close to rank with confidence. One of them has a net moment of 11.9 μB per formula unit, and the values are for another. Spins are parallel out to 2.43 Å, and opposed in all of the Mn3–Mn3 pairs at 2.46 Å and in half of the Fe2–Mn2 pairs at 2.50 Å.", "This is the lowest state found from 87 collinear starts. The list's distances and energies, per Mn or Fe atom, are from rougher runs with fewer k-points, on one structure close to the final one. With the two compared states relaxed and with the full k-points, this state lies 65 meV per Mn or Fe atom below the state that parallel spins led to. Some spins of a parallel start turned over by themselves, so there is no relaxed parallel state to compare with. The list leaves out further states, from −100 up.", "By our own fit to the orders' energies, the couplings compete. So a non-collinear order, which this search leaves out, is likely to be lower.", "In its magnetic order, a distortion shifts atoms by up to 0.03 Å, which is averaged out in the structure that is given."]}}